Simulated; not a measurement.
{"formula": "La2Co3NiP4", "space_group": "P-4m2", "property": "altermagnetism and spin splitting", "method": {"name": "r²SCAN", "program": "dft", "known_error": "Its classing of a given order agreed with a second analysis for all 137 antiferromagnets in our tests, so it is as sure as the calculated order and structure."}, "notes": ["The remaining notes are on the crystal's structure and ground state.", "r²SCAN puts the magnetic metals Cr, Fe and Co too low in energy beside many of their compounds, so one that has been made can seem unstable, most of all where that element is among its competing phases.", "r²SCAN can give a metal moments that are too large, or that the real one lacks, and can choose the wrong order."], "values": {"is_altermagnet": false, "largest_spin_moment_within_a_sphere_μB": 1.34}, "structure": {"cell": {"a": 4.047, "c": 9.265}, "sites": [["La", "2g", 0, 0.5, 0.2547], ["Co", "1a", 0, 0, 0], ["Co", "2g", 0, 0.5, 0.6071], ["Ni", "1b", 0.5, 0.5, 0], ["P", "1c", 0.5, 0.5, 0.5], ["P", "1d", 0, 0, 0.5], ["P", "2g", 0, 0.5, 0.8666]], "relaxed_in": "r²SCAN", "starting_structure": "a calculated one from the Alexandria database"}, "ground_state": {"method": "r²SCAN", "program": "dft", "energy_above_hull_meV_per_atom": 44, "magnetic_order": "antiferromagnetic"}, "notes_on_the_results": {"notes": ["In the calculated order, spins are parallel out to 9.05 Å, and opposed in all of the Co1–Co1 pairs at 9.26 Å and in all at 10.11 Å. An element's sites are numbered as they come in the structure. The real crystal's pattern can be another.", "It isn't an altermagnet, since a translation takes one spin's atoms to the other's, which makes the two spins' bands the same at every k-point. None of the orders that were searched is one."]}}